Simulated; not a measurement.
{"formula": "CaYIn", "space_group": "P3m1", "property": "electric field gradients and quadrupole couplings", "method": {"name": "r²SCAN", "program": "dft", "known_error": "In our tests on 74 crystals, 83 quadrupole couplings of various elements lay typically 10% from the measured ones, and within 25% four times in five, though small ones can be far off."}, "notes": ["The gradients are for atoms at rest. Vzz is the tensor's principal value of largest size. A coupling is the size of eQVzz/h, for the isotope's tabulated quadrupole moment Q (Stone, IAEA, INDC(NDS)-0833, 2021). A site's number counts its element's sites in the structure's order.", "Spin–orbit coupling is left out, which can move the gradients at and beside In. In our tests it moved some heavy elements' by next to nothing, and Bi's in Bi₂Se₃ by over half."], "caution": "The crystal's structure or ground state is in some doubt; see the notes after the results.", "values": {"sites": {"Ca1": {"Vzz_1e21_V_per_m2": -1.83, "asymmetry": 0.0, "isotope": "43Ca", "quadrupole_coupling_size_MHz": 1.81, "highest_NQR_line_MHz": 0.387}, "Ca2": {"Vzz_1e21_V_per_m2": 1.5, "asymmetry": 0.0, "isotope": "43Ca", "quadrupole_coupling_size_MHz": 1.48, "highest_NQR_line_MHz": 0.316}, "Y1": {"Vzz_1e21_V_per_m2": -3.61, "asymmetry": 0.0}, "Y2": {"Vzz_1e21_V_per_m2": 1.18, "asymmetry": 0.0}, "In1": {"Vzz_1e21_V_per_m2": 5.03, "asymmetry": 0.0, "Vzz_axis": "along c", "isotope": "115In", "quadrupole_coupling_size_MHz": 93.9, "highest_NQR_line_MHz": 15.6}, "In2": {"Vzz_1e21_V_per_m2": 3.92, "asymmetry": 0.0, "Vzz_axis": "along c (towards a neighbouring Y)", "isotope": "115In", "quadrupole_coupling_size_MHz": 73.2, "highest_NQR_line_MHz": 12.2}}}, "structure": {"cell": {"a": 5.368, "c": 7.094}, "sites": [["Ca", "1a", 0, 0, 0], ["Ca", "1b", "1/3", "2/3", 0.2374], ["Y", "1a", 0, 0, 0.4968], ["Y", "1c", "2/3", "1/3", 0.7538], ["In", "1b", "1/3", "2/3", 0.7357], ["In", "1c", "2/3", "1/3", 0.2647]], "relaxed_in": "r²SCAN", "starting_structure": "a calculated one from the Alexandria database"}, "ground_state": {"method": "r²SCAN", "program": "dft", "energy_above_hull_meV_per_atom": 36, "magnetic_order": "none"}, "notes_on_the_results": {"notes": ["By Löwdin's projections, In1's p orbital along the axis of Vzz holds 0.91 electrons, and the two across it 0.97 each on average; In2's p orbital along the axis of Vzz holds 0.93 electrons, and the two across it 1.00 each on average. These counts move charge from anions to cations, so they compare only between sites with like neighbours, and to about 0.03 electron. In our tests an imbalance of under 0.2 electron followed the gradient poorly.", "At Ca1, Ca2, Y1 and Y2, a coarser mesh of k-points may change the gradient by up to a quarter, or by 0.04 × 10²¹ V/m² where it is small.", "The remaining notes are on the crystal's structure and ground state.", "The crystal lies 36 meV per atom above another structure of this formula, one from OQMD in space group P6_3/mmc."]}, "run_times": {"this_property": ["r²SCAN single point with electric field gradients (6 atoms, 2,250 k-points): 15 s on 16 vCPUs (AMD EPYC).", "r²SCAN single point with electric field gradients (6 atoms, 1,152 k-points): 30 s on 4 vCPUs (AMD EPYC).", "r²SCAN single point (6 atoms, 486 k-points): 20 s on 4 vCPUs (AMD EPYC).", "Together these used 7.3 vCPU-minutes."]}}